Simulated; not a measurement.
{"formula": "Ge3N4", "space_group": "P31c", "property": "point defect", "of": {"defect": "Sb on Ge's site", "site": ["Ge", "6c", 0.0823, 0.5115, 0]}, "method": {"name": "r²SCAN supercell at one k-point, searched from several starting structures in PBEsol, corrected for its size, and set against HSE06's band edges", "program": "VASP 6.6.1, with our DFT code for the band edges and the permittivity, and pydefect 0.10.1 for the correction", "known_error": "Twenty donors' levels were 0.15 eV from measured ones on average, but the seven deeper than 0.1 eV were 0.4 off and the worst 1.4; formation energies were 0.5 eV off for Schottky and Frenkel pairs, nearly all in halides, and a like calculation of neutral oxygen vacancies was 0.8 eV off."}, "notes": ["The remaining notes are on the crystal's structure and ground state.", "The gap in r²SCAN is typically 20 to 30% too narrow, by our tests."], "caution": "Some of these results are doubtful; see the notes after them.", "values": {"host_band_gap_eV": 3.8, "stable_charges": null, "transition_levels": [{"charges": "+1/0", "above_valence_band_eV": null, "below_conduction_band_eV": null}, {"charges": "0/-1", "above_valence_band_eV": null, "below_conduction_band_eV": null}], "formation_energy_with_fermi_level_at_valence_band_top_eV": {"+1": 0.44, "0": null, "-1": 6.61}, "formation_energy_with_fermi_level_in_mid_gap_eV": 2.33, "growth_for_these_energies": {"chemical_potentials_from_elements_at_0_K_eV": {"Sb": 0.0, "Ge": 0.0}, "in_equilibrium_with": ["elemental Ge", "elemental Sb"]}, "unpaired_electrons": {"+1": 0, "0": 1, "-1": 0}}, "structure": {"cell": {"a": 8.215, "c": 5.94}, "sites": [["Ge", "6c", 0.0823, 0.5115, 0], ["Ge", "6c", 0.0859, 0.8326, 0.2963], ["N", "2a", 0, 0, 0.2972], ["N", "2b", "1/3", "2/3", 0.9391], ["N", "6c", 0.0032, 0.6835, 0.0428], ["N", "6c", 0.0447, 0.3884, 0.2722]], "relaxed_in": "r²SCAN", "starting_structure": "a calculated one from the Materials Project"}, "ground_state": {"method": "r²SCAN", "program": "our DFT code", "energy_above_hull_meV_per_atom": 0, "magnetic_order": "none"}, "notes_on_the_results": {"notes": ["Charges from +1 to −1 were calculated, in a supercell of 84 atoms whose images lie 10.1 Å apart. There, at one mean-value k-point, away from Γ, VASP relaxed 13 defect structures with PBEsol, and then, with r²SCAN, the best at each charge that the defect held. A relaxation stops, often at its first step in the second functional, once it is predicted to gain under 4 meV more in the first or 8 meV in the second, and that gain is counted. One that runs out of steps may have up to 50 meV left. The size correction (after Kumagai and Oba) uses a static permittivity of 9.1 to 9.2 by axis. Of two sites it is on the one that is lowest at a charge of +1, by 0.31 eV in PBEsol. Its other charges were started only there, and on another site its levels may differ.", "Aligned by the mean electrostatic potential, HSE06's valence-band top lies 0.63 eV below r²SCAN's, and its conduction-band bottom 0.32 eV above r²SCAN's, whose gap is 2.84 eV with the supercell's settings. Unless it is said below, a deep level stays put while those edges move, so its depth changes by that edge's shift.", "At a charge of +1, it has 4 N at 1.95 to 1.98 Å, where Ge had 4 N at 1.84 Å. At a charge of −1, it has 3 N at 2.04 to 2.08 Å, where Ge had 4 N at 1.84 Å (of which 1 N is now 2.51 Å away), and lies 0.3 Å off the site, and one N atom has moved 1.1 Å away from the defect's site. At a charge of 0 the defect has the localised electron. 28% of its orbital is on one Sb, with 44% in all on three N nearby. The Sb's 4 bonds to N, of 1.95 to 1.98 Å, lengthen by between 0.04 and 0.10 Å.", "By these energies the crystal can't form from N₂ at 1000 K and 1 bar (−1.03 eV for N), so the growth that needs the least of that gas is taken, whether or not it is the best.", "The following capture's numbers are only for information, and aren't settled, since the energy of one of its two charges isn't. At a charge of 0 the defect can capture a hole from the valence-band top, which frees 3.08 eV. The atoms then move, by 2.8 amu^½ Å in mass-weighted distance, and give 1.04 eV to phonons, so the emission peaks at 2.04 eV. Of that relaxation, 0.19 eV is the correction for the cell's size, mostly for the ions' polarisation beyond it. The motion and its forces are only those within the cell. By the forces that set off that motion, the phonons' mean energy is 68 meV, and so the Huang–Rhys factor is 15. That makes the band 0.63 eV wide at half its height in the cold, and 0.67 eV at 300 K. The two states' parabolas cross 1.00 eV up, which is the classical barrier to capture without light. Any error in HSE06's gap passes into these energies.", "At a charge of 0 the electron is loosely trapped. In our tests such ones came out up to 1.1 eV deeper than in HSE06, so that charge's energy and levels aren't settled.", "These numbers aren't settled, and are only for information. The charges that came out stable are +1, 0 and −1. With the Fermi level at the valence-band top, the formation energy came out at 3.51 eV at a charge of 0. A localised carrier's energy is from an orbital of the distorted cell without it, and moves with its band edge from r²SCAN to HSE06. Counted from the valence-band top, the runs put the level (+1/0) at 3.08 eV and the level (0/−1) at 3.10 eV.", "Only the nearest neighbours are listed, so longer bonds may be left out. HSE06 often makes so wide a gap too narrow, by a few tenths of an eV or, in the widest, by over 2 eV, so levels may lie further from one edge or both than is given, and one just inside the true gap may be missed. The edges' error also passes into the formation energies of charged states, and of those with a shallow or localised carrier."]}, "run_times": {"this_property": ["Our DFT code, r²SCAN single point (28 atoms, 36 k-points): 20 s on 4 vCPUs (AMD EPYC).", "Our DFT code, HSE06 single point with band energies (28 atoms, 36 k-points, bands at 1 k-point): 1.8 min on 16 vCPUs (AMD EPYC).", "Our DFT code, r²SCAN single point with band energies (28 atoms, 80 k-points, bands at 4 k-points): 23 s on 4 vCPUs (AMD EPYC).", "Our DFT code, r²SCAN DFPT Γ-point phonons, permittivity and Born charges with their ground state (28 atoms, 80 k-points, further k-points of its own for the field's response): 2.8 min on 16 vCPUs (AMD EPYC).", "pydefect, finite-size charge corrections, 20 runs: 2 to 5 s each on 4 vCPUs, summing to 52 s.", "Its runs, timed or not, include those on the perfect crystal, and any on an element, but not those behind its hull of competing phases."]}}